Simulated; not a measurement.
{"formula": "Rb3Pm2HoTe6", "space_group": "C2/m", "property": "effective masses", "method": {"name": "r²SCAN+rVV10 without spin–orbit coupling or phonons, as the bare bands' conductivity masses, averaged over each edge's carriers at 300 K", "program": "Our DFT code and BoltzTraP2 26.3.1", "known_error": "We have no test with 4f electrons in the core, and in our tests against HSE06 with spin–orbit coupling, r²SCAN's mean masses were 8% off for the electrons of 12 semiconductors and 13% off for the holes of nine, which were mostly too light."}, "notes": ["A carrier's mass is the harmonic mean over directions.", "The distance to the next band is the least at one k-point, among the states within 0.1 eV of the edge.", "Spin–orbit coupling on its heavy atoms can change the masses markedly.", "Real 4f levels, which are left out, can lie within the gap, and then take the place of a band edge.", "Coordinates of k are in the reciprocal axes of the conventional cell.", "The remaining notes are on the crystal's structure and ground state.", "Pm and Ho are calculated as trivalent, with their 4f electrons held in the core, so those moments and levels are left out. Their PAW files are pslibrary's, regenerated with an added f projector that was set by agreement with VASP.", "The ground state leaves out spin–orbit coupling, which may narrow its gap.", "The gap in r²SCAN+rVV10 is typically 20 to 30% too narrow, by our tests."], "values": {"electron_mass_mₑ": 0.49, "electron_masses_by_direction_mₑ": {"along b": 0.42, "along a": 0.43, "normal to the ab plane": 0.72}, "electron_density_of_states_mass_mₑ": 1.3, "effective_density_of_conduction_states_at_300_K_per_cm3": 3.8e+19, "conduction_bottom_at": "zone-boundary point k = (0, 1, 0)", "distance_to_the_next_conduction_band_eV": 0.2, "hole_mass_mₑ": 0.53, "hole_masses_by_direction_mₑ": {"along b": 0.38, "along a": 0.38, "normal to the ab plane": 2.4}, "hole_density_of_states_mass_mₑ": 1.0, "effective_density_of_valence_states_at_300_K_per_cm3": 2.7e+19, "valence_top_at": "Γ", "distance_to_the_next_valence_band_eV": 0.0}, "structure": {"cell": {"a": 7.865, "b": 13.622, "c": 8.839, "beta": 107.26}, "sites": [["Rb", "2a", 0, 0, 0], ["Rb", "4g", 0, 0.3309, 0], ["Pm", "4h", 0, 0.1663, 0.5], ["Ho", "2d", 0, 0.5, 0.5], ["Te", "4i", 0.2424, 0, 0.7054], ["Te", "8j", 0.2312, 0.3369, 0.7043]], "relaxed_in": "r²SCAN+rVV10", "starting_structure": "a calculated one from the Alexandria database"}, "ground_state": {"method": "r²SCAN+rVV10", "program": "our DFT code", "energy_above_hull_meV_per_atom": 2, "magnetic_order_without_4f_moments": "none"}, "notes_on_the_results": {"notes": ["Two bands meet at the valence top, to within 5 meV."]}, "run_times": {"this_property": ["Our DFT code, r²SCAN+rVV10 single point with band energies, 6 runs (12 atoms, 3×3×3 k-mesh): from 15 s (bands at 38 k-points) to 52 s (bands at 258 k-points) on 16 vCPUs (Intel Xeon), summing to 3.2 min.", "BoltzTraP2, band interpolation and Boltzmann transport (12 atoms, 6 bands, 777 irreducible k-points): 17 s on 4 vCPUs (AMD EPYC).", "Together these used 53 vCPU-minutes."]}}